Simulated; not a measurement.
{"formula": "SrSeO4", "space_group": "P2_1/c", "property": "an insulator's gap by GW with its levels iterated, and r²SCAN's screening held", "method": {"name": "evGW₀, starting from the crystal as relaxed in r²SCAN", "program": "VASP 6.6.1; our DFT code", "as_run": ["evGW₀, by VASP on top of our DFT code's G₀W₀, on the structure that r²SCAN relaxed in our DFT code, without spin–orbit coupling or phonons. The levels in G are iterated, while the orbitals and the screening stay r²SCAN's."], "by_quantity": ["band gap, least direct gap: evGW₀"], "in_general": "The quasiparticle levels are put back into the Green's function until they reproduce themselves, while the orbitals and the screening stay r²SCAN's. That suits s and p semiconductors, and fails where r²SCAN's bands are poor. Spin–orbit coupling and phonons are left out. On nine simple solids it missed measured gaps, with phonons' effect removed, by 0.1 eV on average and 0.4 at worst. Our DFT code calculates the first step and VASP the further cycles. Our own scripts extrapolate the first step in plane waves and k-points, add the cycles' change, and interpolate onto denser bands."}, "notes": ["evGW₀, by VASP on top of our DFT code's G₀W₀, on the structure that r²SCAN relaxed in our DFT code, without spin–orbit coupling or phonons. The levels in G are iterated, while the orbitals and the screening stay r²SCAN's."], "structure": {"cell": {"a": 6.871, "b": 7.355, "c": 8.665, "beta": 127.03}, "sites": [["Sr", "4e", 0.1787, 0.1567, 0.2795], ["Se", "4e", 0.3085, 0.665, 0.1935], ["O", "4e", 0.1165, 0.6621, 0.6148], ["O", "4e", 0.1913, 0.5047, 0.2469], ["O", "4e", 0.3287, 0.6099, 0.0194], ["O", "4e", 0.4108, 0.2152, 0.1241]], "relaxed_in": "r²SCAN", "starting_structure": "a measured one from the Crystallography Open Database"}, "values": {"band_gap_by_evGW₀_in_eV": 7.82, "least_direct_gap_by_evGW₀_in_eV": 7.85}, "notes_on_the_results": {"notes": ["Band gap by evGW₀: 7.82 eV, indirect, from the zone-boundary point k = (0.5, 0, 0) to Γ. The least direct gap is 7.85 eV, at Γ. Other k-points, in another valley or along a flat band, lie so near an edge in energy that whether the gap is direct is too close to tell. Taken at face value, the valence band is 0.03 eV lower at Γ than at the zone-boundary point k = (0.5, 0, 0). Here k is in the reciprocal axes of the conventional cell.", "Between the two edge states r²SCAN gives a gap of 4.67 eV, one step of GW from it gives 7.39 and evGW₀ gives 7.82.", "One step keeps only the share Z of the correction, 0.79 at the top and 0.84 at the bottom, and iterating the levels restores part of the rest.", "Convergence: the first step is our DFT code's, extrapolated in its k-mesh and basis, with a remainder that is fitted to higher cutoffs in small cells. What the cycles add to it is VASP's, on 4 k-points with the screening cut off at 100 eV. The numerical error is about ±0.10 eV, its largest part from the first step's extrapolations."], "on_the_method": {"caveats": ["The numerical error is about ±0.10 eV, its largest part from the first step's extrapolations."], "uncertainty_of_the_calculation": {"band gap": "0.1 eV"}}}, "run_times": {"this_calculation": ["Our DFT code, G₀W₀@r²SCAN quasiparticle energies with their ground state, 4 runs (24 atoms): from 14 s (2 k-points, 894 bands, 100 eV screening cutoff) to 70 s (2×2×2 k-mesh, 894 bands, 100 eV screening cutoff) on 4 vCPUs (AMD EPYC), summing to 3.0 min.", "Our DFT code, G₀W₀@r²SCAN quasiparticle energies with their ground state, 2 runs (24 atoms): 35 s (20 k-points, 894 bands, 100 eV screening cutoff) and 1.9 min (2 k-points, 3,428 bands, 260 eV screening cutoff) on 16 vCPUs.", "Our DFT code, r²SCAN single point with band energies (24 atoms, 36 k-points, bands at 5 k-points): 12 s on 4 vCPUs (AMD EPYC)."]}}